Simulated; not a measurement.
{"formula": "ZnGeAs2", "space_group": "I-42d", "property": "relaxed structure and ground state", "method": {"name": "rVV10", "program": "VASP 6.6.1", "in_general": "The crystal is relaxed with density functional theory in VASP, a plane-wave PAW code, using rVV10, a nonlocal van der Waals functional, with spin. DFT starts from a learned potential's guess (PET-MAD or PET-OMat) where that lies near the starting structure, and from the starting structure too where the guess goes far. A few collinear magnetic orders are tried wherever a moment survives, and the relaxation keeps the starting symmetry unless such an order lowers it. All this is at 0 K, for perfectly ordered crystals, without zero-point energy, spin–orbit coupling or a Hubbard U. VASP gives the energies, forces and stresses, and our own optimiser moves the atoms and the cell, with the stress corrected for the finite cutoff."}, "structure": {"cell": {"a": 5.787, "c": 11.447}, "sites": [["Zn", "4a", 0, 0, 0], ["Ge", "4b", 0, 0, 0.5], ["As", "8d", 0.2487, 0.25, 0.125]], "relaxed_in": "rVV10", "starting_structure": "a measured one from the Crystallography Open Database", "before_relaxation": {"space_group": "I-42d", "cell": {"a": 5.67, "c": 11.15}, "sites": [["Zn", "4a", 0, 0, 0], ["Ge", "4b", 0, 0, 0.5], ["As", "8d", 0.264, 0.25, 0.125]]}}, "values": {"volume_Å3_per_atom": 23.96, "density_g_per_cm3": 4.99, "formation_energy_eV_per_atom": -0.148, "band_gap_eV": 0.0, "magnetic_order": "none"}, "measured": ["Measured at an unlisted temperature: a = 5.670 Å and c = 11.150 Å (Pfister, Acta Crystallographica 11, 221, 1958; COD 2310650). The relaxed volume is 6.9% larger. In the measured cell, the relaxed fractional coordinates put every atom within 0.09 Å of its measured place."], "notes_on_the_results": {"notes": ["Relaxed ZnGeAs₂: space group I-42d, 8 atoms in the primitive cell, 23.96 Å³ per atom, 4.99 g/cm³", "Neighbours: Zn has 4 As at 2.49 Å [ZnAs₄ tetrahedron]. Ge has 4 As at 2.50 Å [GeAs₄ tetrahedron]. As has 2 Zn at 2.49 Å and 2 Ge at 2.50 Å.", "Formation energy: −0.148 eV per atom, from hcp Zn (space group P6_3/mmc), Ge (space group Fd-3m) and grey As (space group R-3m).", "Magnetism: no moments survive from a start with parallel spins.", "Band gap (rVV10): none, or under 0.05 eV, as the valence and conduction bands touch or nearly do. They are at most 0.01 eV apart, and the search goes no further. The density of states at the Fermi level, averaged over about 0.1 eV, is under 0.02 per eV per atom."]}, "run_times": {"this_calculation": ["VASP, rVV10 single point, 2 runs (8 atoms): 29 s (32 k-points, spin-polarised, light settings) and 77 s (245 k-points) on 16 vCPUs (AMD EPYC).", "The learned potential PET-OMat, finite-difference Hessian to precondition DFT's relaxation (8 atoms): 10 s on 4 vCPUs (AMD EPYC).", "VASP, rVV10 relaxation (8 atoms, 147 k-points, 3 steps): 2.2 min on 16 vCPUs (AMD EPYC).", "VASP, rVV10 single point with band energies (8 atoms, 245 k-points, bands at 314 k-points): 5.0 min on 16 vCPUs (AMD EPYC).", "Together these used 2.4 vCPU-hours."]}}